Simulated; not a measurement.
{"property": "hyperfine couplings of a paramagnetic defect, as ESR and ENDOR would see them", "host": "α-quartz SiO₂", "formula": "SiO2", "defect": "an interstitial Ag", "symbol": "Ag_i", "charge": 0, "spin_S": "1/2", "method": "Every coupling is calculated by DFT, and not measured, in the plane-wave PAW program VASP 6.6.1 (a patched build), with the tensors as in Szász, Hornos, Marsman and Gali (Phys. Rev. B 88, 075202). Each is under its method's name: the screened hybrid HSE06; DD-PBE0, an unscreened hybrid with a share of 1/ε∞ = 0.417 of exact exchange (with ε∞ from r²SCAN in our DFT code); the meta-GGA r²SCAN; or the GGA PBEsol. With less exact exchange a trapped carrier tends to spread further. The cell has 144 sites, on r²SCAN's lattice from our DFT code, with the Γ point alone, a cutoff of 400 eV and the PAW files Ag_sv_GW, O and Si_GW. The starting structure and the spin came from an earlier search over sites, shapes and spins, in r²SCAN and HSE06 in our DFT code. HSE06 relaxed it at that spin, aiming at forces under 0.05 eV/Å. Each method was then made self-consistent at that one structure and spin, from HSE06's orbitals. The contact term includes VASP's perturbative term for the core's polarisation at Ag and O, which VASP finds with a GGA's potential in every method. It leaves out the frozen core's polarisation at Si. The calculation is scalar-relativistic, with no spin–orbit coupling, and so has no g shift and no orbital term. It has no vibrations either. Nuclear spins, moments and abundances are from EasySpin's table, after Stone (IAEA INDC(NDS)-0658 and 0650).", "lab_check": "For transition-metal guests' own nuclei, the method missed its check against 28 measured couplings: HSE06's median error in a coupling's size was 39%, with 8 within 30%. DD-PBE0's was 39%, r²SCAN's 51% and PBEsol's 48%. Even the 16 d³ and d⁵ ions of V to Fe, which have little orbital moment, were all too small in size in HSE06, by 30 to 57%. The 5 d⁷ and d⁸ ions of Co, Ni and Cu, whose orbital term is left out, were all too large, by 15 to 216%. For nuclei other than transition-metal guests' own, the method passed its check against 73 measured couplings of 45 centres: HSE06's median error in a coupling's size was 7%, with 65 within 30%. DD-PBE0's was 7%, r²SCAN's 10% and PBEsol's 19%. HSE06's median error in 16 measured quadrupole couplings' sizes was 8%, and 58 of 71 centres had the point group of their source's model. Signs weren't checked, and many of the measured values were read from abstracts or from others' tables. Another 8 measured centres have no finished calculation.", "known_error": "In tests in HSE06 on a few centres, the largest coupling of the atom with the most spin changed by up to 7% in a cell twice as large (5 centres, in SiC, AlN, Si₃N₄ and HfO₂), by up to 3% with a higher cutoff and finer grids (9 centres), and by under 1% when relaxed further (10). In the first two of those tests, weaker couplings changed by up to 11% and 6%. All of those were at the Γ point. For five more centres in smaller cells of InGaZnO₄, In₂O₃ and ZnO, three of them at a mean-value point, the higher cutoff and finer grids changed none by over 4%. In narrower gaps the spin reaches further, and the errors are larger: for Se⁺ in Si, in PBEsol, 512 sites on a mesh changed the nearest Si's coupling by about 20%, and a weaker one by over a factor of two. Each PAW file was tested on a few small radicals or free ions, against all-electron X2C in PySCF in the same functional, with the coupling's operator by our own code. Each isotope below has VASP's error in a for the worst test with s-like spin, and for the worst with pure p or d spin, whose a comes from polarisation alone, where there was such a test. Those errors are percentages of the all-electron HSE06 value, and a positive one lies on the side away from zero. With p or d spin, much of r²SCAN's and PBEsol's difference from HSE06 in a is this error in the core's treatment, so b and the atoms' spins compare the functionals more fairly. The field gradients weren't tested in that way. Quadrupole couplings of B, Zn, Ga, Ge and In may be somewhat off. Searching 47 defects again, with three times the random moves, found a state that was over 0.1 eV lower at 5 of their 154 stable charges (3%), all in oxides.", "definitions": "Couplings are for H = S·A·I, with the state's whole spin S, and include the sign of the isotope's magnetic moment. The isotropic part a is the contact term. The axial part b is half of the dipolar principal value of largest size, so an axial tensor has a + 2b along its axis and a − b across it. At g = 2, 28.0 MHz splits a line by 1 mT. Vzz is the electric field gradient's principal value of largest size, and η is |Vxx − Vyy|/|Vzz|. In the methods other than HSE06, b and Vzz are from the principal values whose axes lie nearest to HSE06's. An atom's spin is the net spin, in electrons, of all the space that is nearer to it than to any other atom, so a vacancy's is shared among its neighbours. The parts by angular momentum are those within its PAW sphere, which misses much of a diffuse orbital and can take in some of a neighbour's. Places are in Å from the defect's middle. They and the axes are in the Cartesian frame of the primitive cell below. A small v is a vacancy.", "notes": ["In the search this charge was never the lowest, at any Fermi level in the gap, so it would be seen only out of equilibrium, as after light or irradiation.", "Spin lies in the d shell of Ag. Except in high-spin d⁵ and octahedral d³, the missing orbital term can change its couplings by up to a factor of three, or even their sign."], "structure_in_HSE06": {"in_words": "One Ag lies between the sites, with 6 O at 2.36 to 2.97 Å and 4 Si at 2.46 to 3.03 Å.", "atoms_as_element_x_y_z_spin": ["Ag 0.00 0.00 0.00 0.35", "O 1.67 1.33 -1.45 0.14", "O 0.27 2.15 1.41 0.14"]}, "spin_on_all_atoms_by_element": {"HSE06": {"Ag": 0.35, "O": 0.46, "Si": 0.19}, "DD-PBE0": {"Ag": 0.35, "O": 0.45, "Si": 0.2}, "r²SCAN": {"Ag": 0.34, "O": 0.47, "Si": 0.18}, "PBEsol": {"Ag": 0.35, "O": 0.49, "Si": 0.16}}, "isotopes": {"¹⁰⁷Ag": {"I": "1/2", "γ/2π_MHz/T": -1.731, "natural_abundance_percent": 51.839, "tests_on_radicals": {"with pure d spin": {"all_electron_a_in_HSE06_MHz": 108, "VASP's_error_percent": {"HSE06": 2}}, "with s-like spin": {"all_electron_a_in_HSE06_MHz": -1759, "VASP's_error_percent": {"HSE06": 1, "r²SCAN": 1, "PBEsol": 0}}, "VASP's_error_in_b_in_HSE06_percent": 1}}, "²⁹Si": {"I": "1/2", "γ/2π_MHz/T": -8.465, "natural_abundance_percent": 4.6832, "tests_on_radicals": {"with s-like spin": {"all_electron_a_in_HSE06_MHz": -416, "VASP's_error_percent": {"HSE06": 1, "r²SCAN": -5, "PBEsol": 2}}, "with pure p spin": {"all_electron_a_in_HSE06_MHz": -145, "VASP's_error_percent": {"HSE06": 3, "r²SCAN": -15, "PBEsol": 8}}, "VASP's_error_in_b_in_HSE06_percent": -1}}, "¹⁷O": {"I": "5/2", "γ/2π_MHz/T": -5.774, "Q_barn": -0.0256, "natural_abundance_percent": 0.038, "tests_on_radicals": {"with s-like spin": {"all_electron_a_in_HSE06_MHz": -275, "VASP's_error_percent": {"HSE06": 3, "r²SCAN": 15, "PBEsol": 6}}, "with pure p spin": {"all_electron_a_in_HSE06_MHz": -58.8, "VASP's_error_percent": {"HSE06": 5, "r²SCAN": 69, "PBEsol": 19}}, "VASP's_error_in_b_in_HSE06_percent": 2}}}, "about_the_shells": "No symmetry was imposed on the runs. The approximate point group has those of the crystal's operations that keep the nearby atoms within 0.07 Å (0.2 Å in a flexible network, if its bonds match), and the main spins and their couplings within 15%, in HSE06 or on a mesh if one was run. Spins and tensors are averaged over it, since the supercell and its k-point often have less symmetry than the defect. Where they split like nuclei by more than that, the group found is too low. A shell is the nuclei of one element that lie about as far from the defect's middle and whose principal values match within about 5% of the largest, by symmetry or by chance. Its values are their mean, and its place, neighbours and axis are those of one of them. Only the defect's own atoms, those with the most spin and the most strongly coupled are given, and none that lies nearly as close to the defect's image in the next cell. The values are for one frozen structure, whose spin can be gathered on fewer atoms than ESR finds. A real centre that hops or tunnels between like distortions shows their average, and one on another of the host's sites may differ.", "approximate_point_group": "C2", "shells": [{"nucleus": "¹⁰⁷Ag", "count": 1, "role": "the defect's own and the one with the most spin in HSE06", "place_Å": "0.00 0.00 0.00", "neighbours": "4 O at 2.36 to 2.58 Å and 1 Si at 2.46 Å", "spin_on_each_atom": {"HSE06": 0.35, "DD-PBE0": 0.349, "r²SCAN": 0.345, "PBEsol": 0.346}, "spin_in_its_sphere_in_HSE06": {"s": 0.115, "p": 0.012, "d": -0.041, "f": 0.001}, "isotropic_a_MHz": {"HSE06": -1247, "DD-PBE0": -1232, "r²SCAN": -1282, "PBEsol": -1227}, "core's_part_of_a_in_HSE06_MHz": -8.81, "axial_b_MHz": {"HSE06": -7.23, "DD-PBE0": -8.99, "r²SCAN": -6.72, "PBEsol": -4.58}, "principal_values_in_HSE06_MHz": [-1261, -1241, -1237], "axis_of_b_in_HSE06": "0.50 0.87 0.00"}, {"nucleus": "²⁹Si", "count": 1, "place_Å": "1.20 2.15 -0.02", "from_the_nearest_atom_with_the_most_spin_Å": 2.46, "neighbours": "4 O at 1.63 to 1.71 Å and 1 Ag at 2.46 Å", "spin_on_each_atom": {"HSE06": 0.177, "DD-PBE0": 0.195, "r²SCAN": 0.169, "PBEsol": 0.141}, "spin_in_its_sphere_in_HSE06": {"s": 0.023, "p": 0.038, "d": 0.017}, "isotropic_a_MHz": {"HSE06": -212, "DD-PBE0": -234, "r²SCAN": -198, "PBEsol": -166}, "axial_b_MHz": {"HSE06": -15.4, "DD-PBE0": -17.4, "r²SCAN": -14.7, "PBEsol": -11.5}, "principal_values_in_HSE06_MHz": [-243, -199, -195], "axis_of_b_in_HSE06": "0.50 0.87 0.00"}, {"nucleus": "¹⁷O", "count": 2, "place_Å": "1.67 1.33 -1.45", "from_the_nearest_atom_with_the_most_spin_Å": 2.58, "neighbours": "2 Si at 1.61 to 1.71 Å", "spin_on_each_atom": {"HSE06": 0.144, "DD-PBE0": 0.146, "r²SCAN": 0.144, "PBEsol": 0.141}, "spin_in_its_sphere_in_HSE06": {"s": 0.013, "p": 0.104}, "isotropic_a_MHz": {"HSE06": -119, "DD-PBE0": -131, "r²SCAN": -119, "PBEsol": -98.6}, "core's_part_of_a_in_HSE06_MHz": 16.8, "axial_b_MHz": {"HSE06": -22.3, "DD-PBE0": -22.7, "r²SCAN": -22.3, "PBEsol": -21.0}, "principal_values_in_HSE06_MHz": [-164, -97.3, -96.4], "axis_of_b_in_HSE06": "-0.63 -0.40 0.67", "quadrupole_coupling_eQVzz/h_MHz": {"HSE06": -4.96, "DD-PBE0": -5.08, "r²SCAN": -4.74, "PBEsol": -4.62}, "η_in_HSE06": 0.38}, {"nucleus": "¹⁷O", "count": 2, "place_Å": "-0.02 -2.26 0.65", "from_the_nearest_atom_with_the_most_spin_Å": 2.36, "neighbours": "2 Si at 1.63 to 1.64 Å and 1 Ag at 2.36 Å", "spin_on_each_atom": {"HSE06": 0.016, "DD-PBE0": 0.013, "r²SCAN": 0.018, "PBEsol": 0.022}, "spin_in_its_sphere_in_HSE06": {"s": 0.002, "p": 0.007}, "isotropic_a_MHz": {"HSE06": -19.8, "DD-PBE0": -15.8, "r²SCAN": -22.8, "PBEsol": -28.4}, "core's_part_of_a_in_HSE06_MHz": 0.89, "axial_b_MHz": {"HSE06": -1.72, "DD-PBE0": -1.48, "r²SCAN": -1.87, "PBEsol": -2.19}, "principal_values_in_HSE06_MHz": [-23.3, -18.1, -18.1], "axis_of_b_in_HSE06": "0.23 0.95 -0.19", "quadrupole_coupling_eQVzz/h_MHz": {"HSE06": -5.45, "DD-PBE0": -5.56, "r²SCAN": -5.23, "PBEsol": -5.11}, "η_in_HSE06": 0.42}, {"nucleus": "¹⁷O", "count": 2, "place_Å": "-1.68 0.54 2.38", "from_the_nearest_atom_with_the_most_spin_Å": 2.96, "neighbours": "2 Si at 1.62 to 1.63 Å", "spin_on_each_atom": {"HSE06": 0.012, "DD-PBE0": 0.01, "r²SCAN": 0.013, "PBEsol": 0.014}, "spin_in_its_sphere_in_HSE06": {"s": 0.001, "p": 0.003}, "isotropic_a_MHz": {"HSE06": -13.1, "DD-PBE0": -11.3, "r²SCAN": -15.0, "PBEsol": -16.7}, "core's_part_of_a_in_HSE06_MHz": 0.25, "axial_b_MHz": {"HSE06": -0.79, "DD-PBE0": -0.74, "r²SCAN": -0.93, "PBEsol": -0.9}, "principal_values_in_HSE06_MHz": [-14.7, -12.4, -12.3], "axis_of_b_in_HSE06": "-0.54 0.26 0.80", "quadrupole_coupling_eQVzz/h_MHz": {"HSE06": -5.33, "DD-PBE0": -5.42, "r²SCAN": -5.1, "PBEsol": -5.05}, "η_in_HSE06": 0.35}, {"nucleus": "¹⁷O", "count": 2, "place_Å": "0.68 3.55 -0.68", "from_the_nearest_atom_with_the_most_spin_Å": 3.68, "neighbours": "2 Si at 1.60 to 1.63 Å", "spin_on_each_atom": {"HSE06": 0.011, "DD-PBE0": 0.011, "r²SCAN": 0.01, "PBEsol": 0.01}, "spin_in_its_sphere_in_HSE06": {"s": 0.001, "p": 0.005}, "isotropic_a_MHz": {"HSE06": -10.0, "DD-PBE0": -9.93, "r²SCAN": -9.92, "PBEsol": -10.1}, "core's_part_of_a_in_HSE06_MHz": 0.82, "axial_b_MHz": {"HSE06": -1.51, "DD-PBE0": -1.59, "r²SCAN": -1.61, "PBEsol": -1.37}, "principal_values_in_HSE06_MHz": [-13.0, -8.55, -8.46], "axis_of_b_in_HSE06": "0.31 0.94 -0.14", "quadrupole_coupling_eQVzz/h_MHz": {"HSE06": -5.34, "DD-PBE0": -5.43, "r²SCAN": -5.1, "PBEsol": -5.08}, "η_in_HSE06": 0.49}, {"nucleus": "¹⁷O", "count": 2, "place_Å": "-2.29 2.40 0.67", "from_the_nearest_atom_with_the_most_spin_Å": 3.38, "neighbours": "2 Si at 1.61 Å", "spin_on_each_atom": {"HSE06": 0.013, "DD-PBE0": 0.013, "r²SCAN": 0.013, "PBEsol": 0.014}, "spin_in_its_sphere_in_HSE06": {"s": 0.001, "p": 0.003}, "isotropic_a_MHz": {"HSE06": -8.99, "DD-PBE0": -8.22, "r²SCAN": -9.58, "PBEsol": -10.7}, "core's_part_of_a_in_HSE06_MHz": 0.36, "axial_b_MHz": {"HSE06": -0.86, "DD-PBE0": -0.86, "r²SCAN": -0.99, "PBEsol": -0.85}, "principal_values_in_HSE06_MHz": [-10.7, -8.15, -8.09], "axis_of_b_in_HSE06": "0.75 -0.56 -0.35", "quadrupole_coupling_eQVzz/h_MHz": {"HSE06": -5.42, "DD-PBE0": -5.51, "r²SCAN": -5.19, "PBEsol": -5.16}, "η_in_HSE06": 0.11}, {"nucleus": "¹⁷O", "count": 2, "place_Å": "3.32 0.33 -3.13", "from_the_nearest_atom_with_the_most_spin_Å": 4.57, "neighbours": "2 Si at 1.62 Å", "spin_on_each_atom": {"HSE06": 0.006, "DD-PBE0": 0.006, "r²SCAN": 0.007, "PBEsol": 0.007}, "spin_in_its_sphere_in_HSE06": {"s": 0.001, "p": 0.004}, "isotropic_a_MHz": {"HSE06": -5.11, "DD-PBE0": -4.58, "r²SCAN": -5.87, "PBEsol": -6.36}, "core's_part_of_a_in_HSE06_MHz": 0.64, "axial_b_MHz": {"HSE06": -1.03, "DD-PBE0": -0.98, "r²SCAN": -1.11, "PBEsol": -1.12}, "principal_values_in_HSE06_MHz": [-7.17, -4.13, -4.04], "axis_of_b_in_HSE06": "0.64 -0.45 -0.63", "quadrupole_coupling_eQVzz/h_MHz": {"HSE06": -4.8, "DD-PBE0": -4.89, "r²SCAN": -4.57, "PBEsol": -4.53}, "η_in_HSE06": 0.33}], "agreement_between_methods": {"about": "Each is against HSE06. The overlap is 1 − Σ|s − s′|/Σ(|s| + |s′|) over all atoms, and is 1 where their spins are the same. The counts and the mean are over the shells above that have a principal value of 5 MHz or more in HSE06, and the mean is of the changes' sizes, in the principal value whose axis lies nearest to that of HSE06's largest.", "DD-PBE0": {"overlap_of_the_atoms'_spins": 0.98, "shells_with_the_same_sign_of_a": "8 of 8", "same_strongest_shell": true, "mean_change_in_the_largest_principal_value_percent": 9}, "r²SCAN": {"overlap_of_the_atoms'_spins": 0.99, "shells_with_the_same_sign_of_a": "8 of 8", "same_strongest_shell": true, "mean_change_in_the_largest_principal_value_percent": 7}, "PBEsol": {"overlap_of_the_atoms'_spins": 0.95, "shells_with_the_same_sign_of_a": "8 of 8", "same_strongest_shell": true, "mean_change_in_the_largest_principal_value_percent": 18}}, "host_crystal": {"space_group": "P3_221", "primitive_cell_Å": ["4.9192 0.0000 0.0000", "-2.4596 4.2602 0.0000", "0.0000 0.0000 5.4160"], "supercell_matrix": [[-2, 1, 0], [-2, -3, 0], [2, 1, 2]], "nearest_image_Å": 13}, "run_times": ["a rough start in PBEsol or PBEsol+U, an HSE06 relaxation, and the couplings in HSE06 and then in the three other methods, in VASP (145 atoms): 5,365 s on 16 vCPUs (AMD EPYC)."]}